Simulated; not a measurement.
{"formula": "GdTe2", "space_group": "P4/nmm", "property": "electric field gradients and quadrupole couplings", "method": {"name": "r²SCAN+rVV10", "program": "dft", "known_error": "In our tests on 74 crystals, none a known magnet or with a U, 83 quadrupole couplings lay typically 10% from the measured ones, but small ones can be far off, and in four salts with nearly degenerate d orbitals Fe's Mössbauer splittings were mostly 1.6 to 3 times too large."}, "notes": ["The gradients are for atoms at rest. Vzz is the tensor's principal value of largest size. A coupling is the size of eQVzz/h, for the isotope's tabulated quadrupole moment Q (Stone, IAEA, INDC(NDS)-0833, 2021). A site's number counts its element's sites in the structure's order.", "Spin–orbit coupling is left out, which can move the gradients at and beside Gd and Te. In our tests it moved some heavy elements' by next to nothing, and Bi's in Bi₂Se₃ by over half.", "The gradient at Gd is less sure than the known error says: in our tests on three metals, Gd's was 0.4 to 1.6 times the measured one.", "The gradients are those of the magnetic state, whose order, uneven filling of the orbitals or slight distortion can give a site a gradient or an asymmetry that the structure's symmetry forbids. Where it makes a site's atoms differ, the largest is given. An NQR line leaves out the hyperfine field of that order, which would split it."], "caution": "Some of these results are doubtful; see the notes after them.", "values": {"sites": {"Gd": {"Vzz_1e21_V_per_m2": -4.84, "asymmetry": 0.01, "Vzz_axis": "along c (towards a neighbouring Te)", "isotope": "155Gd", "quadrupole_coupling_size_MHz": 149, "highest_NQR_line_MHz": 74.3}, "Te1": {"Vzz_1e21_V_per_m2": -30.4, "asymmetry": 0.01}, "Te2": {"Vzz_1e21_V_per_m2": -8.84, "asymmetry": 0.0}}}, "structure": {"origin_choice": 2, "cell": {"a": 4.439, "c": 8.918}, "sites": [["Gd", "2c", 0.25, 0.25, 0.2715], ["Te", "2a", 0.75, 0.25, 0], ["Te", "2c", 0.25, 0.25, 0.6299]], "relaxed_in": "r²SCAN+rVV10", "starting_structure": "a calculated one from the Materials Project"}, "ground_state": {"method": "r²SCAN+rVV10", "program": "dft", "energy_above_hull_meV_per_atom": 6, "magnetic_order": "antiferromagnetic", "kind_of_order_is_decided_in_this_method": false}, "notes_on_the_results": {"notes": ["At Te1 and Te2, a coarser mesh of k-points may change the gradient by up to a quarter, or by 0.04 × 10²¹ V/m² where it is small.", "The remaining notes are on the crystal's structure and ground state.", "Only estimates put some other structures of this formula higher, so one may still be lower. They rest on stored DFT results in the DFT code's r²SCAN, shifted by a fit to the scale of the DFT code's r²SCAN+rVV10. Only the shift depends on structures that a learned potential relaxed.", "The magnetic order is undecided, since the lowest states are too close to rank with confidence.", "r²SCAN+rVV10 can choose the wrong magnetic order in a metal."]}, "run_times": {"this_property": ["r²SCAN+rVV10 single point with electric field gradients, 2 runs (12 atoms, spin-polarised): 84 s (252 k-points) and 2.2 min (500 k-points) on 16 vCPUs (AMD EPYC)."]}}